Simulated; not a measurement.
{"formula": "BaMgSbF7", "space_group": "P2_1/c", "property": "Bader charges", "method": {"name": "r²SCAN, with Bader's analysis of the density", "program": "our DFT code", "known_error": "In our tests on over 100 crystals, our DFT code's and VASP's mean charges of an element differed by 0.01 e in the median, and by about 0.3 e at most, in perchlorates, where our DFT code's match a calculation with all the electrons."}, "notes": ["Sites are numbered by element in the order of the structure's list, and are given only where an element's atoms differ by 0.05 e or more.", "A Bader charge is not an oxidation state: in a salt it's usually smaller, and in an alloy it also counts how the atoms share the space.", "Our own script averages the atoms' charges, and gives any maximum of the density on a bond between two like atoms of a non-metal or metalloid to those atoms.", "The values leave out spin–orbit coupling.", "The remaining notes are on the crystal's structure and ground state.", "The gap of a halide in r²SCAN is typically 25 to 35% too narrow, by our tests."], "values": {"mean_charges_e": {"Ba": 1.76, "Mg": 1.79, "Sb": 2.26, "F": -0.83}, "charges_of_unlike_sites_e": {"F1": -0.82, "F2": -0.87, "F3": -0.87, "F4": -0.82, "F5": -0.83, "F6": -0.79, "F7": -0.8}, "mean_basin_volumes_Å3": {"Ba": 24.8, "Mg": 4.6, "Sb": 16.7, "F": 15.1}}, "structure": {"cell": {"a": 5.91, "b": 10.563, "c": 9.775, "beta": 95.37}, "sites": [["Ba", "4e", 0.2355, 0.15, 0.0456], ["Mg", "4e", 0.2103, 0.6465, 0.7977], ["Sb", "4e", 0.3075, 0.5784, 0.1475], ["F", "4e", 0.0544, 0.6883, 0.2364], ["F", "4e", 0.0441, 0.1329, 0.594], ["F", "4e", 0.106, 0.5768, 0.621], ["F", "4e", 0.3464, 0.0257, 0.3396], ["F", "4e", 0.3983, 0.6964, 0.97], ["F", "4e", 0.3731, 0.522, 0.3505], ["F", "4e", 0.4651, 0.7404, 0.2243]], "relaxed_in": "r²SCAN", "starting_structure": "a calculated one from the Alexandria database"}, "ground_state": {"method": "r²SCAN", "program": "our DFT code", "energy_above_hull_meV_per_atom": 70, "magnetic_order": "none"}, "run_times": {"this_property": ["Our DFT code, r²SCAN single point with Bader charges (40 atoms, 60 k-points): 31 s on 16 vCPUs (AMD EPYC)."]}}